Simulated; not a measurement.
{"formula": "InPSeS3", "space_group": "P1", "property": "Seebeck coefficient against doping and temperature", "of": {"carriers": "holes"}, "method": {"name": "Boltzmann equation at a constant relaxation time, on HSE06's bands with spin–orbit coupling, as our own script fitted them to its levels and r²SCAN's", "program": "The DFT code and BoltzTraP2 26.3.1", "known_error": "In our only tests with gaps over 1 eV in r²SCAN, on three oxides and TiCoSb, whose gaps reach 2.2 eV, it fell short of all 14 measured coefficients, typically by a third."}, "notes": ["BoltzTraP2 interpolated the bands from 504 k-points that symmetry leaves distinct, and misses further points near the edges by about 1 meV.", "Each mass is that of one parabolic band with as many holes and the same conductivity or Seebeck coefficient.", "The values without an axis are for grains of all orientations side by side. In so low a symmetry the axes are the conductivity's principal ones, which are found anew at each doping and temperature.", "While one sign of carrier conducts, the coefficient depends on how the relaxation time changes with energy, and not on its length. The second set of values has scattering in proportion to the density of states, which in doped crystals missed measurements by more, nearly always falling short, and sometimes had the wrong sign.", "Doping only moves the Fermi level in the static crystal's bands, which is crude at 10²¹ per cm³. Phonon drag and polarons are left out, and whether the crystal can be so doped or so heated isn't calculated.", "The remaining notes are on the crystal's structure and ground state.", "The gap in r²SCAN+rVV10 is typically 20 to 30% too narrow, by our tests."], "structure": {"cell": {"a": 5.692, "b": 5.763, "c": 6.046, "alpha": 117.24, "beta": 117.59, "gamma": 90.48}, "sites": [["In", "1a", 0, 0, 0], ["P", "1a", 0.2583, 0.7604, 0.5043], ["Se", "1a", 0.8713, 0.4353, 0.2512], ["S", "1a", 0.1811, 0.1072, 0.7406], ["S", "1a", 0.3733, 0.835, 0.2628], ["S", "1a", 0.5641, 0.6363, 0.7363]], "relaxed_in": "r²SCAN+rVV10", "starting_structure": "a calculated one from the Open Quantum Materials Database"}, "values": {"net_doping_per_cm3": [1e+18, 1e+19, 1e+20, 1e+21], "seebeck_coefficient_microvolt_per_K": {"300 K": [470, 277, 117, 69], "600 K": [603, 407, 229, 121], "900 K": [700, 503, 313, 160]}, "seebeck_coefficient_with_scattering_by_density_of_states_microvolt_per_K": {"300 K": [407, 215, 58, -29], "600 K": [506, 310, 126, -7], "900 K": [583, 386, 193, 35]}, "seebeck_coefficient_by_axis_microvolt_per_K": {"best conducting": {"300 K": [471, 277, 118, 63], "600 K": [600, 404, 226, 116], "900 K": [696, 498, 308, 156]}, "second": {"300 K": [470, 276, 113, 89], "600 K": [590, 394, 214, 143], "900 K": [683, 486, 296, 179]}, "third": {"300 K": [472, 278, 124, 59], "600 K": [630, 434, 260, 106], "900 K": [731, 533, 343, 146]}}, "conductivity_over_relaxation_time_1e18_per_ohm_m_s": {"300 K": [0.033, 0.32, 2.8, 18], "600 K": [0.025, 0.25, 2.3, 15], "900 K": [0.017, 0.17, 1.6, 12]}, "conductivity_over_relaxation_time_by_axis_1e18_per_ohm_m_s": {"best conducting": {"300 K": [0.046, 0.45, 4.0, 24], "600 K": [0.035, 0.34, 3.1, 20], "900 K": [0.023, 0.23, 2.2, 16]}, "second": {"300 K": [0.033, 0.33, 2.9, 15], "600 K": [0.024, 0.24, 2.1, 12], "900 K": [0.015, 0.15, 1.4, 10]}, "third": {"300 K": [0.019, 0.19, 1.7, 14], "600 K": [0.016, 0.16, 1.5, 12], "900 K": [0.013, 0.13, 1.2, 9.8]}}, "fermi_level_below_the_valence_band_top_eV": {"300 K": [-0.08, -0.01, 0.08, 0.24], "600 K": [-0.22, -0.1, 0.03, 0.2], "900 K": [-0.42, -0.24, -0.06, 0.15]}, "conductivity_mass_in_electron_masses": {"300 K": [0.87, 0.88, 0.99, 1.6], "600 K": [1.1, 1.1, 1.3, 1.9], "900 K": [1.6, 1.7, 1.7, 2.3]}, "seebeck_mass_in_electron_masses": {"300 K": [0.84, 0.85, 0.94, 2.4], "600 K": [1.2, 1.2, 1.3, 2.3], "900 K": [1.7, 1.7, 1.8, 2.2]}, "highest_power_factor_over_relaxation_time_1e10_W_per_m_K2_s": {"300 K": 8.5, "600 K": 22, "900 K": 31}, "doping_at_that_power_factor_per_cm3": {"300 K": 1e+21, "600 K": 1e+21, "900 K": 1e+21}, "seebeck_coefficient_at_that_power_factor_microvolt_per_K": {"300 K": 69, "600 K": 121, "900 K": 160}, "with_a_coefficient_of_at_least_100_microvolt_per_K": {"highest_power_factor_over_relaxation_time_1e10_W_per_m_K2_s": {"300 K": 4.0}, "doping_at_that_power_factor_per_cm3": {"300 K": 1e+20}, "seebeck_coefficient_at_that_power_factor_microvolt_per_K": {"300 K": 100}}, "gap_of_these_bands_eV": 3.09}, "ground_state": {"method": "r²SCAN+rVV10", "program": "dft", "energy_above_hull_meV_per_atom": 26, "magnetic_order": "none"}, "notes_on_the_results": {"notes": ["The bands are r²SCAN's, corrected by a fit to HSE06's own levels at 67 k-points. Near the edges the fit misses a point that is left out of it by about 3 meV, on average.", "The bands have a gap of 3.09 eV, against a gap of 2.45 eV in r²SCAN with spin–orbit coupling.", "Within 0.3 eV of their top, the valence bands have maxima at the zone-boundary point k = (0.5, −0.5, 0) (one valley) and at the zone-boundary point k = (0.5, 0.5, −0.5) (one valley, 0.17 eV lower). Here k is in the reciprocal axes of the conventional cell. Valleys with a barrier of under 15 meV between them count as one.", "The highest power factor is sought among the dopings of 10¹⁷ to 10²¹ per cm³ that give the coefficient the carriers' own sign, and leave the Fermi level within 0.5 eV of the gap. At 300, 600 and 900 K it is still rising at one of those limits. At 300 K its coefficient is under 100 μV/K in size, so the carriers' own conduction of heat would leave a poor thermoelectric."]}, "run_times": {"this_property": ["r²SCAN single point, 2 runs (6 atoms): 10 s (4×4×4 k-mesh) and 26 s (294 k-points) on 4 vCPUs (AMD EPYC).", "r²SCAN single point with band energies (6 atoms, 4×4×4 k-mesh, bands at 246 k-points): 13 s on 16 vCPUs (AMD EPYC).", "r²SCAN single point with band energies, 2 runs (6 atoms, 4×4×4 k-mesh): 11 s (bands at 15 k-points) and 16 s (bands at 44 k-points) on 4 vCPUs (AMD EPYC).", "r²SCAN+SOC single point with band energies, 7 runs (6 atoms, 4×4×4 k-mesh): from 6 s (bands at 23 k-points) to 54 s (bands at 151 k-points) on 16 vCPUs, summing to 3.1 min.", "Gaussian-process model of a hybrid's correction to the bands, 3 runs: 2 to 4 s each on 4 vCPUs (Intel Xeon), summing to 9 s.", "HSE06+SOC single point with band energies, 2 runs (6 atoms, 36 k-points, light settings): 41 s (bands at 28 k-points) and 2.5 min (bands at 20 k-points) on 16 vCPUs.", "BoltzTraP2, band interpolation and Boltzmann transport (6 atoms, 10 bands, 504 irreducible k-points): 12 s on 4 vCPUs (Intel Xeon).", "BoltzTraP2, band interpolation and search for valleys (6 atoms, 10 bands, 504 irreducible k-points): 7 s on 4 vCPUs (Intel Xeon).", "Together these used 1.8 vCPU-hours."]}}